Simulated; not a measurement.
{"formula": "BaVS3", "space_group": "Cmc2_1", "property": "electronic permittivity and Born charges", "method": {"name": "HSE06 perturbation theory, with the ions held, on the structure from r²SCAN, in its magnetic order and averaged over that order's domains", "program": "dft", "known_error": "In our tests of HSE06 on 15 magnetic insulators, beside four in which it gave no value or didn't finish, the electronic permittivity was typically 6% from the measured one, and no crystal's mean error was much over 10%, except in two compounds of Eu, whose values were 20 and 51% too high."}, "notes": ["The structure's stability wasn't tested in HSE06.", "The remaining notes are on the crystal's structure and ground state.", "r²SCAN can choose the wrong magnetic order, or give one to a crystal that really has none."], "caution": "Some of these results are doubtful; see the notes after them.", "values": {"electronic_permittivity": null, "refractive_index": null, "principal_refractive_indices": null, "birefringence": null, "reflectance_below_the_gap": null, "electronic_polarisability_Å3_per_formula_unit": null, "electronic_permittivity_tensor": null, "born_charges_e": null}, "structure": {"cell": {"a": 6.791, "b": 11.896, "c": 5.778}, "sites": [["Ba", "4a", 0, 0.1653, 0], ["V", "4a", 0, 0.4595, 0.3005], ["S", "4a", 0, 0.3039, 0.4879], ["S", "8b", 0.2332, 0.4354, 1.0026]], "relaxed_in": "r²SCAN", "starting_structure": "a measured one from the Crystallography Open Database"}, "ground_state": {"method": "r²SCAN", "program": "dft", "energy_above_hull_meV_per_atom": 15, "magnetic_order": "antiferromagnetic", "kind_of_order_is_decided_in_this_method": false}, "notes_on_the_results": {"notes": ["The numbers that follow are only as calculated, and are too unsure to count as results. The response to a field didn't converge with the k-points of our usual mesh, and a run on a finer one gave no result.", "Electronic permittivity ε∞, with the ions held: 5.78 along a, 6.62 along b and 7.61 along c, with a mean of 6.67. Well below the gap and above the vibrations, the mean gives a refractive index of 2.583, and the birefringence is 0.356.", "Born charges in e, as means over directions: Ba +3.13 (principal values +2.79, +3.27 and +3.33), V +2.77 (principal values +1.69, +2.73 and +3.88), S1 −1.87 (principal values −3.32, −1.23 and −1.05), S2 −2.01 (principal values −2.63, −2.35 and −1.06).", "Where the gap without exact exchange is narrow or closed, as it is here, HSE06's electronic permittivity can be far off.", "The remaining notes are on the crystal's structure and ground state.", "In a separate calculation of its elastic constants at 0 K, a strain lowered the structure's energy, so it came out mechanically unstable. These values are for it undistorted.", "Its volume ends 7% larger than in the measured structure from which it began, which is beyond the usual error.", "The magnetic order is undecided, since the lowest states are too close to rank with confidence.", "The gap depends on the order: in r²SCAN and on the same k-points, another state, with a net moment of 1.0 μB per formula unit, has a gap that is 0.05 eV narrower.", "Without a U, the gap in r²SCAN of a compound with moments on an open d shell can be several times too narrow."]}, "run_times": {"this_property": ["HSE06 single point (20 atoms, 16 k-points, spin-polarised): 47 s on 16 vCPUs (AMD EPYC).", "HSE06 DFPT permittivity and Born charges with their ground state (20 atoms, 16 k-points, spin-polarised): 58 min on 32 vCPUs (AMD EPYC).", "PBEsol+U single point, 4 runs (20 atoms, spin-polarised): from 11 s (18 k-points, light settings) to 23 s (24 k-points) on 4 vCPUs (AMD EPYC), summing to 64 s.", "PBEsol+U single point (20 atoms, 100 k-points, spin-polarised): 16 s on 16 vCPUs (AMD EPYC).", "PBEsol+U search for the lowest filling of the orbitals, 2 runs (20 atoms, 8 k-points, spin-polarised, light settings): 7 to 17 s each on 4 vCPUs (AMD EPYC).", "PBEsol+U single point with band energies, 3 runs (20 atoms, 100 k-points, spin-polarised): from 26 s (bands at 42 k-points) to 43 s (bands at 72 k-points) on 16 vCPUs (AMD EPYC), summing to 1.7 min.", "HSE06 DFPT permittivity and Born charges with their ground state, unfinished (20 atoms, 80 k-points, spin-polarised): 12 h on 32 vCPUs (AMD EPYC).", "Together these used 430 vCPU-hours."]}}